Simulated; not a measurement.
{"formula": "C32H30N6O6V2", "space_group": "P-1", "property": "electric field gradients and quadrupole couplings", "method": {"name": "r²SCAN+rVV10", "program": "dft", "known_error": "In our tests on 74 crystals, 83 quadrupole couplings of various elements lay typically 10% from the measured ones, and within 25% four times in five, though small ones can be far off."}, "notes": ["The gradients are for atoms at rest. Vzz is the tensor's principal value of largest size. A coupling is the size of eQVzz/h, for the isotope's tabulated quadrupole moment Q (Stone, IAEA, INDC(NDS)-0833, 2021). A site's number counts its element's sites in the structure's order.", "Our tests had no ²H, and no ¹⁴N in a molecule. Where water or a CH₃, NH₃ or NH₄ group turns, a measured coupling is an average, and can be far smaller.", "The remaining notes are on the crystal's structure and ground state.", "In a crystal of molecules, the gap in r²SCAN+rVV10 was typically 35 to 45% narrower than by G₀W₀ in our tests."], "caution": "Some of these results are doubtful; see the notes after them.", "values": {"sites": {"N1": {"Vzz_1e21_V_per_m2": -5.87, "asymmetry": 0.12, "isotope": "14N", "quadrupole_coupling_size_MHz": 2.9, "highest_NQR_line_MHz": 2.26}, "N2": {"Vzz_1e21_V_per_m2": -9.03, "asymmetry": 0.03, "isotope": "14N", "quadrupole_coupling_size_MHz": 4.46, "highest_NQR_line_MHz": 3.39}, "N3": {"Vzz_1e21_V_per_m2": -7.55, "asymmetry": 0.16, "isotope": "14N", "quadrupole_coupling_size_MHz": 3.73, "highest_NQR_line_MHz": 2.95}, "H1": {"Vzz_1e21_V_per_m2": 2.82, "asymmetry": 0.06, "isotope": "2H", "quadrupole_coupling_size_MHz": 0.195, "highest_NQR_line_MHz": 0.149}, "H2": {"Vzz_1e21_V_per_m2": 2.65, "asymmetry": 0.07, "isotope": "2H", "quadrupole_coupling_size_MHz": 0.183, "highest_NQR_line_MHz": 0.14}, "H3": {"Vzz_1e21_V_per_m2": 2.88, "asymmetry": 0.08, "isotope": "2H", "quadrupole_coupling_size_MHz": 0.199, "highest_NQR_line_MHz": 0.153}, "H4": {"Vzz_1e21_V_per_m2": 2.79, "asymmetry": 0.05, "isotope": "2H", "quadrupole_coupling_size_MHz": 0.193, "highest_NQR_line_MHz": 0.147}, "H5": {"Vzz_1e21_V_per_m2": 2.84, "asymmetry": 0.05, "isotope": "2H", "quadrupole_coupling_size_MHz": 0.196, "highest_NQR_line_MHz": 0.15}, "H6": {"Vzz_1e21_V_per_m2": 2.63, "asymmetry": 0.07, "isotope": "2H", "quadrupole_coupling_size_MHz": 0.182, "highest_NQR_line_MHz": 0.139}, "H7": {"Vzz_1e21_V_per_m2": 2.64, "asymmetry": 0.05, "isotope": "2H", "quadrupole_coupling_size_MHz": 0.182, "highest_NQR_line_MHz": 0.139}, "H8": {"Vzz_1e21_V_per_m2": 2.81, "asymmetry": 0.07, "isotope": "2H", "quadrupole_coupling_size_MHz": 0.194, "highest_NQR_line_MHz": 0.149}, "H9": {"Vzz_1e21_V_per_m2": 2.61, "asymmetry": 0.07, "isotope": "2H", "quadrupole_coupling_size_MHz": 0.18, "highest_NQR_line_MHz": 0.139}, "H10": {"Vzz_1e21_V_per_m2": 2.64, "asymmetry": 0.08, "isotope": "2H", "quadrupole_coupling_size_MHz": 0.183, "highest_NQR_line_MHz": 0.141}, "H11": {"Vzz_1e21_V_per_m2": 2.56, "asymmetry": 0.07, "isotope": "2H", "quadrupole_coupling_size_MHz": 0.177, "highest_NQR_line_MHz": 0.136}, "H12": {"Vzz_1e21_V_per_m2": 2.48, "asymmetry": 0.07, "isotope": "2H", "quadrupole_coupling_size_MHz": 0.171, "highest_NQR_line_MHz": 0.132}, "H13": {"Vzz_1e21_V_per_m2": 2.83, "asymmetry": 0.07, "isotope": "2H", "quadrupole_coupling_size_MHz": 0.195, "highest_NQR_line_MHz": 0.15}, "H14": {"Vzz_1e21_V_per_m2": 2.87, "asymmetry": 0.04, "isotope": "2H", "quadrupole_coupling_size_MHz": 0.198, "highest_NQR_line_MHz": 0.151}, "H15": {"Vzz_1e21_V_per_m2": 2.89, "asymmetry": 0.06, "isotope": "2H", "quadrupole_coupling_size_MHz": 0.2, "highest_NQR_line_MHz": 0.153}, "V": {"Vzz_1e21_V_per_m2": -7.59, "asymmetry": 0.91, "Vzz_axis": "at 33° to its shortest bond (to O)", "isotope": "51V", "quadrupole_coupling_size_MHz": 9.55, "highest_NQR_line_MHz": 1.86}, "C1": {"Vzz_1e21_V_per_m2": -2.74, "asymmetry": 0.07}, "C2": {"Vzz_1e21_V_per_m2": 1.75, "asymmetry": 0.62}, "C3": {"Vzz_1e21_V_per_m2": -2.76, "asymmetry": 0.96}, "C4": {"Vzz_1e21_V_per_m2": 1.77, "asymmetry": 0.45}, "C5": {"Vzz_1e21_V_per_m2": 2.65, "asymmetry": 0.53}, "C6": {"Vzz_1e21_V_per_m2": 3.17, "asymmetry": 0.14}, "C7": {"Vzz_1e21_V_per_m2": 2.8, "asymmetry": 0.86}, "C8": {"Vzz_1e21_V_per_m2": 2.84, "asymmetry": 0.83}, "C9": {"Vzz_1e21_V_per_m2": 2.87, "asymmetry": 0.5}, "C10": {"Vzz_1e21_V_per_m2": 3.87, "asymmetry": 0.05}, "C11": {"Vzz_1e21_V_per_m2": 3.03, "asymmetry": 0.12}, "C12": {"Vzz_1e21_V_per_m2": 3.76, "asymmetry": 0.09}, "C13": {"Vzz_1e21_V_per_m2": 3.25, "asymmetry": 0.16}, "C14": {"Vzz_1e21_V_per_m2": 2.59, "asymmetry": 0.42}, "C15": {"Vzz_1e21_V_per_m2": 2.84, "asymmetry": 0.66}, "C16": {"Vzz_1e21_V_per_m2": 2.62, "asymmetry": 0.24}, "O1": {"Vzz_1e21_V_per_m2": 13.8, "asymmetry": 0.18, "isotope": "17O", "quadrupole_coupling_size_MHz": 8.54, "highest_NQR_line_MHz": 2.55}, "O2": {"Vzz_1e21_V_per_m2": 5.01, "asymmetry": 0.4, "isotope": "17O", "quadrupole_coupling_size_MHz": 3.1, "highest_NQR_line_MHz": 0.905}, "O3": {"Vzz_1e21_V_per_m2": 5.42, "asymmetry": 0.26, "isotope": "17O", "quadrupole_coupling_size_MHz": 3.36, "highest_NQR_line_MHz": 0.994}}}, "structure": {"cell": {"a": 6.494, "b": 9.997, "c": 11.687, "alpha": 98.42, "beta": 101.59, "gamma": 101.95}, "sites": [["N", "2i", 0.1273, 0.2505, 0.0686], ["N", "2i", 0.2397, 0.1077, 0.2458], ["N", "2i", 0.2803, 0.3884, 0.2994], ["H", "2i", 0.0411, 0.6106, 0.9898], ["H", "2i", 0.0141, 0.9183, 0.2069], ["H", "2i", 0.1764, 0.8142, 0.4433], ["H", "2i", 0.1432, 0.551, 0.2692], ["H", "2i", 0.1735, 0.344, 0.5654], ["H", "2i", 0.1966, 0.4605, 0.8723], ["H", "2i", 0.1795, 0.9817, 0.0773], ["H", "2i", 0.2003, 0.6001, 0.5818], ["H", "2i", 0.273, 0.9138, 0.2895], ["H", "2i", 0.3992, 0.175, 0.425], ["H", "2i", 0.423, 0.8384, 0.67], ["H", "2i", 0.4594, 0.0517, 0.1439], ["H", "2i", 0.4374, 0.8287, 0.0083], ["H", "2i", 0.5077, 0.3512, 0.8659], ["H", "2i", 0.4931, 0.7341, 0.3564], ["V", "2i", 0.037, 0.7805, 0.7906], ["C", "2i", 0.0248, 0.8995, 0.5727], ["C", "2i", 0.0753, 0.9933, 0.3943], ["C", "2i", 0.0936, 0.3441, 1], ["C", "2i", 0.0986, 0.897, 0.4677], ["C", "2i", 0.1504, 0.9754, 0.2808], ["C", "2i", 0.2242, 0.3813, 0.9241], ["C", "2i", 0.2889, 0.1878, 0.062], ["C", "2i", 0.2941, 0.5247, 0.305], ["C", "2i", 0.2995, 0.0745, 0.1314], ["C", "2i", 0.3269, 0.4193, 0.604], ["C", "2i", 0.3411, 0.5604, 0.611], ["C", "2i", 0.398, 0.3203, 0.9212], ["C", "2i", 0.43, 0.2216, 0.9899], ["C", "2i", 0.4283, 0.1932, 0.3387], ["C", "2i", 0.4582, 0.3463, 0.3406], ["C", "2i", 0.4871, 0.6244, 0.3533], ["O", "2i", 0.0467, 0.7976, 0.6327], ["O", "2i", 0.1561, 0.6549, 0.8126], ["O", "2i", 0.1993, 0.9266, 0.8688]], "relaxed_in": "r²SCAN+rVV10", "starting_structure": "a measured one from the Crystallography Open Database"}, "ground_state": {"method": "r²SCAN+rVV10", "program": "dft", "energy_above_hull_meV_per_atom": 196, "magnetic_order": "none"}, "notes_on_the_results": {"notes": ["By Löwdin's projections, V's d orbitals hold 3.32 electrons, and dxy + dx²−y² − (dxz + dyz)/2 − dz² is −0.23, with z along the axis of Vzz. These counts move charge from anions to cations, so they compare only between sites with like neighbours, and to about 0.03 electron. A positive imbalance makes Vzz more positive, but uneven p orbitals, which aren't counted, often outweigh it.", "Where the asymmetry is near 1, Vzz's sign and axis say little."]}, "run_times": {"this_property": ["r²SCAN+rVV10 single point with electric field gradients (76 atoms, 72 k-points): 83 s on 16 vCPUs (Intel Xeon).", "r²SCAN+rVV10 single point (76 atoms, 72 k-points): 1.9 min on 16 vCPUs (Intel Xeon).", "Together these used 52 vCPU-minutes."]}}